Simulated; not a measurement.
{"formula": "TmV6Sn6", "space_group": "P6/mmm", "property": "Bader charges", "method": {"name": "r²SCAN, with Bader's analysis of the density", "program": "our DFT code", "known_error": "In our tests on ten compounds of lanthanides with 4f in the core, our DFT code's charge on the lanthanide was 0.03 to 0.08 e higher than VASP's, and no other element's differed by more."}, "notes": ["Sites are numbered by element in the order of the structure's list, and are given only where an element's atoms differ by 0.05 e or more.", "A Bader charge is not an oxidation state: in a salt it's usually smaller, and in an alloy it also counts how the atoms share the space.", "Our own script averages the atoms' charges, and gives any maximum of the density on a bond between two like atoms of a non-metal or metalloid to those atoms.", "Electrons between the atoms, as in an electride, count as an atom's unless the density has a maximum there.", "The values leave out spin–orbit coupling.", "The remaining notes are on the crystal's structure and ground state.", "Tm is calculated as trivalent, with its 4f electrons held in the core, so their moment and levels are left out. Its PAW file is pslibrary's, regenerated with an added f projector that was set by agreement with VASP.", "The ground state's values with spin–orbit coupling are our DFT code's without it, plus the changes that VASP finds in r²SCAN, since our DFT code can't add it with our PAW files that hold 4f electrons in the core."], "values": {"mean_charges_e": {"Tm": 1.47, "V": 0.52, "Sn": -0.77}, "charges_of_unlike_sites_e": {"Sn1": -1.07, "Sn2": -0.48, "Sn3": -0.76}, "mean_basin_volumes_Å3": {"Tm": 15.8, "V": 12.9, "Sn": 24.1}}, "structure": {"cell": {"a": 5.462, "c": 9.206}, "sites": [["Tm", "1a", 0, 0, 0], ["V", "6i", 0.5, 0, 0.2481], ["Sn", "2c", "1/3", "2/3", 0], ["Sn", "2d", "1/3", "2/3", 0.5], ["Sn", "2e", 0, 0, 0.3275]], "relaxed_in": "r²SCAN", "starting_structure": "a calculated one from the Open Quantum Materials Database"}, "ground_state": {"method": "r²SCAN", "program": "our DFT code", "energy_above_hull_meV_per_atom": 0, "magnetic_order_without_4f_moments": "none"}, "run_times": {"this_property": ["Our DFT code, r²SCAN single point with Bader charges (13 atoms, 486 k-points): 51 s on 4 vCPUs (AMD EPYC)."]}}